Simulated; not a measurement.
{"formula": "Ir2Al8Ge", "space_group": "C2/m", "property": "electric field gradients and quadrupole couplings", "method": {"name": "r²SCAN", "program": "dft", "known_error": "These runs use's own PAW data, which differ from the ground state's."}, "notes": ["The gradients are for atoms at rest. Vzz is the tensor's principal value of largest size. A coupling is the size of eQVzz/h, for the isotope's tabulated quadrupole moment Q (Stone, IAEA, INDC(NDS)-0833, 2021). A site's number counts its element's sites in the structure's order.", "Spin–orbit coupling is left out, which can move the gradients at and beside Ir. In our tests it moved some heavy elements' by next to nothing, and Bi's in Bi₂Se₃ by over half."], "caution": "Some of these results are doubtful; see the notes after them.", "structure": {"cell": {"a": 6.921, "b": 14.267, "c": 4.696, "beta": 132.55}, "sites": [["Ir", "4g", 0, 0.3431, 0], ["Al", "4h", 0, 0.1027, 0.5], ["Al", "4i", 0.4462, 0, 0.6971], ["Al", "8j", 0.2473, 0.3139, 0.7501], ["Ge", "2a", 0, 0, 0]], "relaxed_in": "r²SCAN", "starting_structure": "a calculated one from the Alexandria database"}, "values": {"sites": {"Ir": {"Vzz_1e21_V_per_m2": -7.63, "asymmetry": 0.47, "Vzz_axis": "along b", "isotope": "191Ir", "quadrupole_coupling_size_MHz": 151, "highest_NQR_line_MHz": 78.0}, "Al1": {"Vzz_1e21_V_per_m2": -3.24, "asymmetry": 0.37, "isotope": "27Al", "quadrupole_coupling_size_MHz": 11.5, "highest_NQR_line_MHz": 3.35}, "Al2": {"Vzz_1e21_V_per_m2": 4.69, "asymmetry": 0.33, "isotope": "27Al", "quadrupole_coupling_size_MHz": 16.6, "highest_NQR_line_MHz": 4.89}, "Al3": {"Vzz_1e21_V_per_m2": 3.05, "asymmetry": 0.78, "isotope": "27Al", "quadrupole_coupling_size_MHz": 10.8, "highest_NQR_line_MHz": 2.96}, "Ge": {"Vzz_1e21_V_per_m2": -6.89, "asymmetry": 0.89, "isotope": "73Ge", "quadrupole_coupling_size_MHz": 32.6, "highest_NQR_line_MHz": 5.08}}}, "ground_state": {"method": "r²SCAN", "program": "dft", "energy_above_hull_meV_per_atom": 72, "magnetic_order": "none"}, "notes_on_the_results": {"notes": ["By Löwdin's projections in the DFT code, Ir's d orbitals hold 8.15 electrons, and dxy + dx²−y² − (dxz + dyz)/2 − dz² is −0.02, with z along the axis of Vzz. These counts move charge from anions to cations, so they compare only between sites with like neighbours, and to about 0.03 electron. A positive imbalance makes Vzz more positive, but uneven p orbitals, which aren't counted, often outweigh it.", "The gradient at Ir is less sure than the known error says.", "At Al1, Al2, Al3 and Ge, a coarser mesh of k-points may change the gradient by up to a quarter, or by 0.04 × 10²¹ V/m² where it is small.", "Where the asymmetry is near 1, Vzz's sign and axis say little."]}, "run_times": {"this_property": ["r²SCAN single point with electric field gradients (11 atoms, 1,080 k-points): 2.3 min on 4 vCPUs (Intel Xeon).", "r²SCAN single point with electric field gradients on a coarser k-mesh as a check (11 atoms, 540 k-points): 57 s on 4 vCPUs (Intel Xeon).", "r²SCAN single point (11 atoms, 540 k-points): 11 s on 16 vCPUs (AMD EPYC).", "Together these used 16 vCPU-minutes."]}}